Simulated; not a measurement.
{"formula": "Pr4Si2O7Se3", "space_group": "I4_1/amd", "property": "Bader charges", "method": {"name": "r²SCAN, with Bader's analysis of the density", "program": "our DFT code", "known_error": "In our tests on ten compounds of lanthanides with 4f in the core, our DFT code's charge on the lanthanide was 0.03 to 0.08 e higher than VASP's, and no other element's differed by more."}, "notes": ["Sites are numbered by element in the order of the structure's list, and are given only where an element's atoms differ by 0.05 e or more.", "A Bader charge is not an oxidation state: in a salt it's usually smaller, and in an alloy it also counts how the atoms share the space.", "Our own script averages the atoms' charges, and gives any maximum of the density on a bond between two like atoms of a non-metal or metalloid to those atoms.", "The remaining notes are on the crystal's structure and ground state.", "Pr is calculated as trivalent, with its 4f electrons held in the core, so their moment and levels are left out. Its PAW file is pslibrary's, regenerated with an added f projector that was set by agreement with VASP.", "Pr's filled 4f level can really lie above the anions' bands, and narrow the gap greatly.", "The gap in r²SCAN is usually too narrow, unless a real 4f level lies inside it."], "values": {"mean_charges_e": {"Pr": 2.12, "Si": 3.31, "O": -1.61, "Se": -1.27}, "charges_of_unlike_sites_e": {"O1": -1.71, "O2": -1.59, "O3": -1.6}, "mean_basin_volumes_Å3": {"Pr": 18.0, "Si": 2.8, "O": 14.3, "Se": 31.4}}, "structure": {"origin_choice": 2, "cell": {"a": 12.203, "c": 14.601}, "sites": [["Pr", "16g", 0.1722, 0.4222, 0.875], ["Pr", "16h", 0, 0.0097, 0.3343], ["Si", "16h", 0, 0.1261, 0.094], ["O", "8e", 0, 0.25, 0.1385], ["O", "16h", 0, 0.0256, 0.1695], ["O", "32i", 0.1168, 0.1094, 0.0416], ["Se", "4a", 0, 0.75, 0.125], ["Se", "4b", 0, 0.25, 0.375], ["Se", "16f", 0.3532, 0, 0]], "relaxed_in": "r²SCAN", "starting_structure": "a calculated one from the Materials Project"}, "ground_state": {"method": "r²SCAN", "program": "our DFT code", "energy_above_hull_meV_per_atom": 0, "magnetic_order_without_4f_moments": "none"}, "run_times": {"this_property": ["Our DFT code, r²SCAN single point with Bader charges (64 atoms, 45 k-points): 1.8 min on 16 vCPUs (Intel Xeon)."]}}